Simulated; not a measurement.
{"formula": "Gd3CoAl3Ge2", "space_group": "P-62m", "property": "Mössbauer parameters", "of": {"nucleus": "155Gd"}, "method": {"name": "r²SCAN", "program": "dft", "known_error": "In our tests its isomer shifts missed 17 measured ones by 0.02 mm/s on average, of a range of 0.7."}, "notes": ["The parameters are for atoms at rest. Velocities are for the γ ray of 86.5 keV. The coupling is eQVzz, for the ground level's tabulated quadrupole moment Q of +1270 mb (Stone, IAEA, INDC(NDS)-0833, 2021).", "The isomer shift is against a source in SmPd₃, from the density at the nucleus by a straight line that is fitted to the measured shifts of 17 sites. Thirteen of those sites are in closely related silicides, and none is in an oxide. In our tests on three metals, Vzz was 0.4 to 1.6 times the measured one.", "Spin–orbit coupling is left out, which can move the gradients at and beside Gd. In our tests it moved some heavy elements' by next to nothing, and Bi's in Bi₂Se₃ by over half.", "The gradients are those of the magnetic state, whose order, uneven filling of the orbitals or slight distortion can give a site a gradient or an asymmetry that the structure's symmetry forbids.", "The remaining notes are on the crystal's structure and ground state.", "r²SCAN can give a metal moments that are too large, or that the real one lacks, and can choose the wrong order."], "structure": {"cell": {"a": 6.959, "c": 4.207}, "sites": [["Gd", "3f", 0.4013, 0, 0], ["Co", "1a", 0, 0, 0], ["Al", "3g", 0.774, 0, 0.5], ["Ge", "2d", "1/3", "2/3", 0.5]], "relaxed_in": "r²SCAN", "starting_structure": "a calculated one from the Open Quantum Materials Database"}, "values": {"sites": {"Gd": {"isomer_shift_mm_per_s": 0.41, "quadrupole_coupling_mm_per_s": -1.52, "Vzz_1e21_V_per_m2": -3.45, "asymmetry": 0.52, "Vzz_axis": "at right angles to c"}}}, "ground_state": {"method": "r²SCAN", "program": "dft", "energy_above_hull_meV_per_atom": 0, "magnetic_order": "antiferromagnetic"}, "notes_on_the_results": {"notes": ["No hyperfine field is given, since in our tests at Eu and Gd its contact part was 3 to 8 times the whole measured field."]}, "run_times": {"this_property": ["r²SCAN single point with electric field gradients, 2 runs (18 atoms, spin-polarised): 59 s (648 k-points) and 60 s (294 k-points) on 16 vCPUs (AMD EPYC)."]}}